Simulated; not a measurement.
{"formula": "BaBiO3", "space_group": "C2/m", "property": "Bader charges", "method": {"name": "r²SCAN, with Bader's analysis of the density", "program": "our DFT code", "known_error": "In our tests on over 100 crystals, our DFT code's and VASP's mean charges of an element differed by 0.01 e in the median, and by about 0.3 e at most, in perchlorates, where our DFT code's match a calculation with all the electrons."}, "notes": ["Sites are numbered by element in the order of the structure's list, and are given only where an element's atoms differ by 0.05 e or more.", "A Bader charge is not an oxidation state: in a salt it's usually smaller, and in an alloy it also counts how the atoms share the space.", "Our own script averages the atoms' charges, and gives any maximum of the density on a bond between two like atoms of a non-metal or metalloid to those atoms.", "Electrons between the atoms, as in an electride, count as an atom's unless the density has a maximum there.", "The values leave out spin–orbit coupling.", "The remaining notes are on the crystal's structure and ground state.", "A crystal with this formula and space group has been made, but this one began from another, predicted structure, and needn't have the same arrangement of atoms."], "caution": "The crystal's structure or ground state is in some doubt; see the notes after the results.", "values": {"mean_charges_e": {"Ba": 1.6, "Bi": 2.17, "O": -1.26}, "charges_of_unlike_sites_e": {"Bi1": 2.42, "Bi2": 1.92, "O1": -1.25, "O2": -1.21, "O3": -1.27, "O4": -1.24, "O5": -1.3, "O6": -1.25, "O7": -1.27}, "mean_basin_volumes_Å3": {"Ba": 23.8, "Bi": 16.5, "O": 14.9}}, "structure": {"cell": {"a": 26.135, "b": 4.363, "c": 6.095, "beta": 102.37}, "sites": [["Ba", "4i", 0.3193, 0, 0.0314], ["Ba", "4i", 0.4378, 0, 0.6929], ["Bi", "4i", 0.0598, 0, 0.8033], ["Bi", "4i", 0.1853, 0, 0.4838], ["O", "2a", 0, 0, 0], ["O", "2c", 0, 0, 0.5], ["O", "4i", 0.1101, 0, 0.5689], ["O", "4i", 0.1179, 0, 0.0906], ["O", "4i", 0.2217, 0, 0.82], ["O", "4i", 0.3241, 0, 0.5575], ["O", "4i", 0.4444, 0, 0.2055]], "relaxed_in": "r²SCAN", "starting_structure": "a calculated one from the Open Quantum Materials Database"}, "ground_state": {"method": "r²SCAN", "program": "our DFT code", "energy_above_hull_meV_per_atom": 45, "magnetic_order": "none"}, "notes_on_the_results": {"notes": ["The remaining notes are on the crystal's structure and ground state.", "The crystal lies 45 meV per atom above another structure of this formula, a measured one (COD 2100570) in space group C2/m too but with its atoms arranged differently.", "By the formula's charges, its Bi has a partly filled s shell, so in the real crystal those ions may split into two valences and open a gap. In our tests BaBiO₃, SrBiO₃ and BiO₂ were metals with one Bi site, but had gaps in lower forms with two."]}, "run_times": {"this_property": ["Our DFT code, r²SCAN single point with Bader charges (20 atoms, 288 k-points): 27 s on 16 vCPUs (AMD EPYC)."]}}